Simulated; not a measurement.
{"formula": "(NH4)6Sb4(SO4)3F12", "space_group": "P3", "property": "relaxed structure and ground state", "method": {"name": "PBE0", "program": "dft", "in_general": "The crystal is relaxed with density functional theory in a plane-wave PAW code, using PBE0, a hybrid functional with a quarter of exact exchange, with spin. DFT starts from a learned potential's guess (PET-MAD or PET-OMat) where that lies near the starting structure, and from the starting structure too where the guess goes far. A few collinear magnetic orders are tried wherever a moment survives, and the relaxation keeps the starting symmetry unless such an order lowers it. All this is at 0 K, for perfectly ordered crystals, without zero-point energy, spin–orbit coupling, a Hubbard U or long-range dispersion forces. Here r²SCAN relaxes each crystal first and searches its magnetic orders. PBE0 then relaxes it again on a coarser k-mesh, and its energy is corrected to the usual mesh by the change that r²SCAN shows between the two. In HSE06, where we tested it, that leaves an error of about 2 meV per atom in an insulator, and up to 20 in a metal. Where both functionals give a crystal no moments and a gap of over 0.15 eV, and r²SCAN shows that the coarser mesh displaces its structure, that is corrected in the same way."}, "structure": {"cell": {"a": 17.395, "c": 7.602}, "sites": [["N", "3d", 0.0345, 0.277, 0], ["N", "3d", 0.0679, 0.4808, 0.6845], ["N", "3d", 0.1164, 0.7342, 0.4743], ["N", "3d", 0.2636, 0.2228, 0.7946], ["N", "3d", 0.3899, 0.1123, 0.3563], ["N", "3d", 0.4499, 0.394, 0.1639], ["H", "3d", 0.008, 0.5616, 0.1728], ["H", "3d", 0.0422, 0.2488, 0.1116], ["H", "3d", 0.0176, 0.7927, 0.766], ["H", "3d", 0.0617, 0.2621, 0.8946], ["H", "3d", 0.0652, 0.4774, 0.5486], ["H", "3d", 0.0678, 0.6716, 0.5083], ["H", "3d", 0.0807, 0.5415, 0.73], ["H", "3d", 0.0663, 0.3449, 0.0183], ["H", "3d", 0.1163, 0.4682, 0.7272], ["H", "3d", 0.0859, 0.7713, 0.4508], ["H", "3d", 0.1483, 0.7333, 0.3623], ["H", "3d", 0.1611, 0.7614, 0.5755], ["H", "3d", 0.2558, 0.1634, 0.7518], ["H", "3d", 0.274, 0.2285, 0.9289], ["H", "3d", 0.2843, 0.0316, 0.977], ["H", "3d", 0.3172, 0.273, 0.7287], ["H", "3d", 0.3337, 0.1117, 0.3139], ["H", "3d", 0.3889, 0.0546, 0.3211], ["H", "3d", 0.3904, 0.3353, 0.1743], ["H", "3d", 0.3935, 0.1179, 0.4904], ["H", "3d", 0.4453, 0.1649, 0.304], ["H", "3d", 0.4248, -0.0075, 0.7301], ["H", "3d", 0.4918, 0.3984, 0.2644], ["H", "3d", 0.4794, 0.3979, 0.0453], ["Sb", "1a", 0, 0, 0.0012], ["Sb", "1b", "1/3", "2/3", 0.474], ["Sb", "1c", "2/3", "1/3", 0.3848], ["Sb", "3d", 0.0223, 0.1566, 0.5155], ["Sb", "3d", 0.2144, 0.715, 0.9634], ["Sb", "3d", 0.4992, 0.1906, 0.8752], ["S", "3d", 0.1295, 0.5072, 0.2257], ["S", "3d", 0.1983, 0.169, 0.2488], ["S", "3d", 0.4907, 0.3508, 0.6169], ["O", "3d", 0.0139, 0.8168, 0.4242], ["O", "3d", 0.0267, 0.8774, 0.1343], ["O", "3d", 0.0493, 0.4468, 0.3243], ["O", "3d", 0.1305, 0.4681, 0.0521], ["O", "3d", 0.1297, 0.5918, 0.1965], ["O", "3d", 0.2058, 0.0879, 0.2737], ["O", "3d", 0.2096, 0.5238, 0.3229], ["O", "3d", 0.2809, 0.2389, 0.1712], ["O", "3d", 0.4095, 0.3551, 0.5882], ["O", "3d", 0.4677, 0.2562, 0.6253], ["O", "3d", 0.532, 0.3936, 0.7867], ["O", "3d", 0.5536, 0.3946, 0.4707], ["F", "3d", 0.0615, 0.2631, 0.3786], ["F", "3d", 0.0998, 0.6396, 0.8489], ["F", "3d", 0.0989, 0.0257, 0.8403], ["F", "3d", 0.1063, 0.2358, 0.6998], ["F", "3d", 0.1533, 0.7599, 0.1013], ["F", "3d", 0.1995, 0.4298, 0.7748], ["F", "3d", 0.2368, 0.6496, 0.6346], ["F", "3d", 0.245, 0.0628, 0.6305], ["F", "3d", 0.386, 0.173, 0.9668], ["F", "3d", 0.4268, 0.0939, 0.7136], ["F", "3d", 0.4756, 0.0939, 0.0388], ["F", "3d", 0.5645, 0.2674, 0.2298]], "relaxed_in": "PBE0", "starting_structure": "one from the Crystallography Open Database (Waskowska and Lis, Acta Crystallographica C (39,1983-), 1988), to which we added H by geometry, and in which we moved one misplaced Sb site", "before_relaxation": {"space_group": "P3", "cell": {"a": 17.07, "c": 7.515}, "sites": [["N", "3d", 0.0291, 0.2685, 0], ["N", "3d", 0.0606, 0.4868, 0.6887], ["N", "3d", 0.131, 0.7407, 0.4645], ["N", "3d", 0.2683, 0.2304, 0.7914], ["N", "3d", 0.3896, 0.12, 0.3543], ["N", "3d", 0.4556, 0.3905, 0.1487], ["H", "3d", 0.0015, 0.5717, 0.1552], ["H", "3d", 0.0134, 0.2389, 0.1181], ["H", "3d", 0.0231, 0.7862, 0.7935], ["H", "3d", 0.0321, 0.2271, 0.9116], ["H", "3d", 0.0649, 0.4764, 0.5604], ["H", "3d", 0.0701, 0.6901, 0.4951], ["H", "3d", 0.0831, 0.5519, 0.7094], ["H", "3d", 0.0885, 0.3248, 0.0068], ["H", "3d", 0.0976, 0.4678, 0.7576], ["H", "3d", 0.1286, 0.7973, 0.4541], ["H", "3d", 0.1507, 0.7278, 0.3498], ["H", "3d", 0.1744, 0.7477, 0.559], ["H", "3d", 0.2539, 0.1733, 0.7308], ["H", "3d", 0.288, 0.2295, 0.9149], ["H", "3d", 0.3011, 0.0178, 0.9634], ["H", "3d", 0.3174, 0.2821, 0.7264], ["H", "3d", 0.3272, 0.1076, 0.3327], ["H", "3d", 0.391, 0.0629, 0.3463], ["H", "3d", 0.4074, 0.3271, 0.1287], ["H", "3d", 0.4094, 0.1465, 0.4744], ["H", "3d", 0.4307, 0.1632, 0.2639], ["H", "3d", 0.4545, 0.0033, 0.7273], ["H", "3d", 0.4872, 0.3947, 0.2617], ["H", "3d", 0.4993, 0.4105, 0.0491], ["Sb", "1a", 0, 0, 0.0077], ["Sb", "1b", "1/3", "2/3", 0.4666], ["Sb", "1c", "2/3", "1/3", 0.3711], ["Sb", "3d", 0.0239, 0.1556, 0.514], ["Sb", "3d", 0.2175, 0.7233, 0.9621], ["Sb", "3d", 0.5045, 0.199, 0.8701], ["S", "3d", 0.1272, 0.5138, 0.2346], ["S", "3d", 0.1971, 0.1687, 0.2434], ["S", "3d", 0.4978, 0.3628, 0.6027], ["O", "3d", 0.0105, 0.8224, 0.4264], ["O", "3d", 0.0339, 0.8732, 0.1232], ["O", "3d", 0.0396, 0.4502, 0.3115], ["O", "3d", 0.1317, 0.4834, 0.0532], ["O", "3d", 0.1349, 0.6034, 0.2238], ["O", "3d", 0.1972, 0.0808, 0.2483], ["O", "3d", 0.2011, 0.5183, 0.3431], ["O", "3d", 0.2824, 0.2392, 0.1832], ["O", "3d", 0.4187, 0.3699, 0.5562], ["O", "3d", 0.4739, 0.2661, 0.6073], ["O", "3d", 0.5281, 0.4014, 0.783], ["O", "3d", 0.5714, 0.4124, 0.4723], ["F", "3d", 0.063, 0.2652, 0.3803], ["F", "3d", 0.0971, 0.6531, 0.8515], ["F", "3d", 0.1016, 0.0297, 0.8492], ["F", "3d", 0.1081, 0.2343, 0.6973], ["F", "3d", 0.163, 0.7776, 0.0988], ["F", "3d", 0.189, 0.4282, 0.776], ["F", "3d", 0.2374, 0.6546, 0.6256], ["F", "3d", 0.2452, 0.0628, 0.6238], ["F", "3d", 0.4, 0.2003, 0.9679], ["F", "3d", 0.4201, 0.0981, 0.7242], ["F", "3d", 0.4756, 0.1054, 0.0465], ["F", "3d", 0.5625, 0.282, 0.2136]]}}, "values": {"volume_Å3_per_atom": 10.89, "density_g_per_cm3": 2.78, "formation_energy_eV_per_atom": -1.281, "band_gap_eV": 6.32, "least_direct_gap_eV": 6.32, "magnetic_order": "none"}, "notes_on_the_results": {"notes": ["Relaxed (NH₄)₆Sb₄(SO₄)₃F₁₂: space group P3, 183 atoms in the primitive cell, 10.89 Å³ per atom, 2.78 g/cm³", "Neighbours: N1, N2, N3, N4, N5 and N6 have 4 H at 1.02 to 1.03 Å. H1, H5, H6, H8, H10, H14, H16, H18, H19 and H23 have 1 N at 1.02 to 1.03 Å, and face 1 O at 1.77 to 1.97 Å (N–H···O 150 to 177°). H2, H11, H15 and H21 have 1 N at 1.02 Å, and face 1 F at 2.02 to 2.20 Å (N–H···F 141 to 172°). H3, H4, H7, H9, H12, H13, H20 and H22 have 1 N at 1.02 to 1.03 Å, and face 1 F at 1.75 to 1.93 Å (N–H···F 151 to 177°). H17 and H24 have 1 N at 1.02 Å, and face 1 O at 2.07 to 2.19 Å (N–H···O 166 to 175°). Sb1, Sb2 and Sb3 have 3 F at 1.96 to 1.97 Å and 3 O at 2.60 to 2.74 Å [SbF₃ trigonal pyramid]. Sb4 and Sb5 have 4 F (3 at 1.91 to 2.00 and 1 at 2.77 to 2.85 Å) and 2 O at 2.49 to 2.62 Å. Sb6 has 3 F (1 at 1.95 and 2 at 1.96 Å) and 2 O at 2.42 and 2.54 Å. S1, S2 and S3 have 4 O at 1.46 to 1.49 Å. O1, O2, O4, O5, O6, O7, O10 and O11 have 1 S at 1.47 to 1.49 Å and 1 Sb at 2.42 to 2.62 Å (S–O–Sb 113 to 133°). O3, O8 and O9 have 1 S at 1.46 to 1.47 Å. O12 has 1 S at 1.48 Å and 1 Sb at 2.74 Å (S–O–Sb 118°). F1, F5, F9, F11 and F12 have 1 Sb at 1.91 to 1.96 Å. F2, F4, F6, F8 and F10 have 1 H at 1.75 to 1.90 Å on another atom and 1 Sb at 1.95 to 2.00 Å. F3 and F7 have 2 Sb (1 at 1.97 and 1 at 2.77 to 2.85 Å) (139 to 142° apart).", "The strongest bonds, judged by their lengths, form separate Sb₃S₃O₁₂F₉, SbSO₄F₃, NH₄ and SbF₃ groups, and the shortest contact between those is H–F at 1.75 Å. Between atoms other than H it is Sb–O at 2.60 Å.", "DFT ends in this structure from the starting structure.", "Formation energy: −1.281 eV per atom, from N₂ molecules, H₂ molecules, rhombohedral Sb (space group R-3m), orthorhombic S₈ (space group Fddd), O₂ molecules and F₂ molecules.", "Magnetism: no moments.", "r²SCAN had relaxed the crystal to 10.29 Å³ per atom.", "Band gap (PBE0): 6.32 eV, direct, at Γ. On this structure r²SCAN's gap is 4.64 eV, and direct."]}, "run_times": {"this_calculation": ["The learned potential PET-MAD, first guess at the structure, which DFT may not use (183 atoms): 2.9 min on 4 vCPUs (Intel Xeon).", "r²SCAN single point, 4 runs (183 atoms): from 40 s (2 k-points) to 3.4 min (9 k-points, spin-polarised) on 16 vCPUs, summing to 7.0 min.", "r²SCAN relaxation, 5 runs (183 atoms): from 80 s (24 k-points, 2 steps) to 3.2 min (9 k-points, 11 steps) on 16 vCPUs, summing to 9.8 min.", "PBE0 relaxation (183 atoms, 2 k-points, 11 steps): 3.6 min on 32 vCPUs (AMD EPYC).", "r²SCAN single point with band energies, 2 runs (183 atoms, 9 k-points): 2.8 min (bands at 19 k-points) and 5.7 min (bands at 26 k-points) on 16 vCPUs (Intel Xeon).", "PBE0 single point with band energies (183 atoms, 3 k-points, bands at 2 k-points): 6.1 min on 32 vCPUs (Intel Xeon).", "Together these used 12 vCPU-hours."]}}